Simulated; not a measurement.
{"formula": "Rh2MnGe", "space_group": "Fm-3m", "property": "orbital make-up of the electronic states", "method": {"name": "r²SCAN, with Löwdin's projections of the states", "program": "our DFT code", "known_error": "In our tests on 61 crystals, our DFT code and VASP agreed within 0.05 eV on a centre and 1 point on a share nine times in ten, but another choice of orbitals often changes a share by 10 to 60% of itself, and typically moves a centre by 0.1 eV, or by 0.3 for an early metal's d and 0.7 for a metal's p."}, "notes": ["Our DFT code projects the states on free atoms' orbitals, made orthogonal by Löwdin's method, and our own script averages over energy, so counts and shares are approximate.", "A shell's centre is the mean energy of the middle 80% of its filled states, over all its element's atoms, and its marks are the means around their 10% and 90% points. Its count includes its share of the bonds, so a formally empty shell has one too.", "Energies are from the Fermi level, and states are counted down to −12 eV, or −17 for Ge 4s and Ge 4p. A shell may have gaps between its marks, so its centre is a mean and needn't be a level. Weight in a distant band can pull a mark far out, and the centre too.", "Densities of states are of both spins, and are converged to about 5%, except beside narrow peaks and in dips. Those at the Fermi level are averaged over about 0.1 eV, so beside a steep edge they take in its tail.", "The rest of the states lies in shells that aren't named, such as most elements' outer s, or in no orbital, as between the atoms. Most metals' empty p shells aren't projected on, so their neighbours' counts and shares take in part of that weight.", "The remaining notes are on the crystal's structure and ground state.", "r²SCAN can give a metal moments that are too large, or that the real one lacks, and can choose the wrong order."], "values": {"filled_shells": {"Rh 4d": {"electrons_per_atom": 8.4, "centre_eV": -3.31, "lower_mark_eV": -5.6, "upper_mark_eV": -1.4}, "Mn 3d": {"electrons_per_atom": 5.6, "centre_eV": -3.12, "lower_mark_eV": -5.2, "upper_mark_eV": -1.3}, "Ge 4s": {"electrons_per_atom": 1.4, "centre_eV": -10.26, "lower_mark_eV": -11.2, "upper_mark_eV": -5.0}, "Ge 4p": {"electrons_per_atom": 2.9, "centre_eV": -4.93, "lower_mark_eV": -6.8, "upper_mark_eV": -1.7}}, "states_at_the_fermi_level_per_eV_per_atom": 0.28, "mean_states_per_eV_per_atom_in_ranges_from_the_fermi_level": {"−1.5 to 0 eV": 0.5, "−0.3 to 0 eV": 0.3, "0 to 0.3 eV": 0.31, "0 to 1.5 eV": 0.55}, "shares_at_the_fermi_level_percent": {"Rh 4d": 55, "Ge 4p": 22, "Mn 3d": 9, "Ge 4s": 2, "the rest": 12}, "states_at_the_fermi_level_per_eV_per_atom_of_its_element": {"Rh 4d": 0.3, "Mn 3d": 0.1, "Ge 4s": 0.025, "Ge 4p": 0.24}}, "structure": {"cell": {"a": 6.036}, "sites": [["Rh", "8c", 0.25, 0.25, 0.25], ["Mn", "4a", 0, 0, 0], ["Ge", "4b", 0.5, 0.5, 0.5]], "relaxed_in": "r²SCAN", "starting_structure": "a calculated one from the Materials Project"}, "ground_state": {"method": "r²SCAN", "program": "our DFT code", "energy_above_hull_meV_per_atom": 0, "magnetic_order": "ferromagnetic"}, "notes_on_the_results": {"notes": ["Within 1.5 eV of the Fermi level the density of states, per eV and atom and averaged over about 0.1 eV, is highest (1.01) at −1.15 eV. Within 1.5 eV of the Fermi level it is lowest (0.15) at −0.45 eV."]}, "run_times": {"this_property": ["Our DFT code, r²SCAN single point with density of states (4 atoms, 10×10×10 k-mesh, 19×19×19 k-mesh for the density of states, spin-polarised): 23 s on 4 vCPUs (AMD EPYC)."]}}